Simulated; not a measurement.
{"formula": "Sr2Cu(PO4)2", "space_group": "C2/m", "property": "dielectric response", "method": {"name": "r²SCAN finite displacements for the vibrations and the Born charges, by forces and Berry phases, and HSE06 perturbation theory for the electronic permittivity, at 0 K, in its magnetic order and averaged over that order's domains", "program": "dft", "known_error": "In our tests of this method on magnetic insulators in which HSE06 gave a value, most of them with a U, the electronic permittivity was typically 5% from the measured one (12 crystals, whose mean errors reached 10%), and the static one typically 7% (15, many measured at room temperature, whose mean errors reached 21%)."}, "notes": ["Perturbation theory here doesn't take r²SCAN with spin, so the electronic permittivity is HSE06's, on the same structure.", "The indices and the reflectance, at normal incidence, hold well below the gap and above the vibrations, and the polarisability is by Clausius and Mossotti's relation. A single permittivity is a mean over directions, and the single index and the reflectance follow from the mean electronic permittivity. The principal indices are listed lowest first, and the birefringence is their spread.", "Tensors have x along a and y in the plane of a and b, and a Born tensor is that of the atom at its site's listed position, with a row for each direction of the field. An element's sites are numbered in the structure's order.", "The listed frequencies are harmonic, at Γ and transverse, with each degenerate set given once. Stability away from Γ wasn't calculated.", "The remaining notes are on the crystal's structure and ground state.", "r²SCAN can choose the wrong magnetic order, or give one to a crystal that really has none."], "caution": "The crystal's structure or ground state is in some doubt; see the notes after the results.", "values": {"static_permittivity": 6.44, "electronic_permittivity": 2.65, "ionic_permittivity": 3.79, "refractive_index": 1.63, "principal_refractive_indices": [1.583, 1.641, 1.66], "birefringence": 0.077, "reflectance_below_the_gap": 0.057, "electronic_polarisability_Å3_per_formula_unit": 15.7, "static_permittivity_tensor": [[5.61, 0, -0.48], [0, 7.18, 0], [-0.48, 0, 6.53]], "electronic_permittivity_tensor": [[2.64, 0, 0.08], [0, 2.75, 0], [0.08, 0, 2.56]], "born_charges_e": [{"site": "Sr", "mean": 2.47, "tensor": [[2.63, 0, -0.05], [0, 2.19, 0], [-0.07, 0, 2.6]]}, {"site": "Cu", "mean": 1.81, "tensor": [[1.87, 0, 0.46], [0, 2.69, 0], [0.64, 0, 0.86]]}, {"site": "P", "mean": 3.31, "tensor": [[2.77, 0, 0.37], [0, 3.83, 0], [-0.17, 0, 3.32]]}, {"site": "O1", "mean": -1.67, "tensor": [[-1.67, 0, -0.49], [0, -1.65, 0], [-0.32, 0, -1.69]]}, {"site": "O2", "mean": -1.63, "tensor": [[-2.08, 0, 0.24], [0, -1.04, 0], [0.38, 0, -1.76]]}, {"site": "O3", "mean": -1.69, "tensor": [[-1.29, -0.19, -0.15], [-0.2, -2.34, -0.61], [-0.06, -0.51, -1.45]]}], "infrared_active_frequencies_cm-1": [130, 141, 146, 153, 186, 205, 231, 312, 336, 463, 469, 539, 560, 620, 937, 948, 1028, 1106], "permittivity_that_each_adds": [0.29, 0.32, 0.3, 0.44, 0.77, 0.02, 0.42, 0.43, 0.09, 0.01, 0.04, 0.13, 0.04, 0.06, 0.22, 0.01, 0.12, 0.1], "other_optical_frequencies_cm-1": [91, 99, 120, 139, 170, 188, 235, 244, 294, 419, 436, 552, 581, 623, 938, 951, 1064, 1128], "highest_polar_longitudinal_frequency_cm-1": 1170}, "structure": {"cell": {"a": 11.536, "b": 5.079, "c": 6.578, "beta": 106.5}, "sites": [["Sr", "4i", 0.3286, 0, 0.2839], ["Cu", "2a", 0, 0, 0], ["P", "4i", 0.3577, 0, 0.7914], ["O", "4i", 0.229, 0, 0.64], ["O", "4i", 0.4511, 0, 0.6696], ["O", "8j", 0.13, 0.2548, 0.0608]], "relaxed_in": "r²SCAN", "starting_structure": "a calculated one from the Open Quantum Materials Database"}, "ground_state": {"method": "r²SCAN", "program": "dft", "energy_above_hull_meV_per_atom": 0, "magnetic_order": "antiferromagnetic"}, "notes_on_the_results": {"notes": ["Of the 3.79 that the ions add to the mean permittivity, 0.77 comes from the vibration at 186 cm⁻¹ (kinetic energy 43% Sr, 31% O, 16% Cu and 11% P), 0.44 from that at 153 cm⁻¹ (74% O and 18% Sr) and 0.43 from that at 312 cm⁻¹ (53% O and 45% Cu). The lowest vibration that adds 0.1 or more is at 130 cm⁻¹ (39% Sr, 29% Cu and 29% O), and adds 0.29. The polar vibrations' mean frequency, weighted by what each adds and taken over inverse squares, is 192 cm⁻¹.", "The lowest optical vibration's kinetic energy is 64% Sr and 26% O, and the highest one's 59% O and 41% P.", "The structure's symmetry forbids piezoelectricity.", "For comparison, the crystal was relaxed again and calculated wholly in PBEsol, with a U of 7 eV on Cu. Its volume there is 0.9% smaller. Its gap on the k-mesh is then 2.03 eV. That gives a mean electronic permittivity of 3.07 and a static one of 7.24, with the lowest vibration at 87 cm⁻¹. That relaxation, and any run in PBEsol with phonons or Berry phases, count in this record's times, but not in its values.", "The remaining notes are on the crystal's structure and ground state.", "The crystal's relaxation began in space group P-1 with 13 atoms in the primitive cell, and ended within 0.03 Å of the higher symmetry of space group C2/m.", "Without a U, the gap in r²SCAN of a compound with moments on an open d shell can be several times too narrow."]}, "run_times": {"this_property": ["r²SCAN finite-difference Γ-point phonons with their ground state (26 atoms, 48 k-points, spin-polarised): 14 min on 16 vCPUs (Intel Xeon).", "r²SCAN single point with Berry-phase polarisation, 40 runs (26 atoms, 75 k-points, spin-polarised): 6 to 77 s each on 16 vCPUs, summing to 24 min.", "HSE06 single point (26 atoms, 18 k-points, spin-polarised): 73 s on 16 vCPUs (Intel Xeon).", "HSE06 DFPT permittivity and Born charges with their ground state (26 atoms, 18 k-points, further k-points of its own for the field's response, spin-polarised): 7.2 min on 32 vCPUs (Intel Xeon).", "PBEsol+U single point, 3 runs (26 atoms, spin-polarised): from 8 s (32 k-points) to 18 s (108 k-points) on 16 vCPUs (AMD EPYC), summing to 36 s.", "PBEsol+U search for the lowest filling of the orbitals (26 atoms, 12 k-points, spin-polarised, light settings): 20 s on 4 vCPUs (AMD EPYC).", "PBEsol+U relaxation (26 atoms, 32 k-points, spin-polarised, 6 steps): 16 s on 16 vCPUs (AMD EPYC).", "PBEsol+U single point with band energies, 3 runs (26 atoms, 108 k-points, spin-polarised): from 21 s (bands at 15 k-points) to 55 s (bands at 135 k-points) on 16 vCPUs (AMD EPYC), summing to 1.9 min.", "PBEsol+U DFPT Γ-point phonons, permittivity and Born charges with their ground state (26 atoms, 48 k-points, further k-points of its own for the field's response, spin-polarised): 77 s on 16 vCPUs (AMD EPYC).", "Together these used 16 vCPU-hours."]}}